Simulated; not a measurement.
{"formula": "SrCr2F6", "space_group": "C2/m", "property": "effective masses", "method": {"name": "r²SCAN+U without spin–orbit coupling or phonons, as the bare bands' conductivity masses, averaged over each edge's carriers at 300 K", "program": "The DFT code and BoltzTraP2 26.3.1"}, "notes": ["A carrier's mass is the harmonic mean over directions.", "The distance to the next band is the least at one k-point, among the states within 0.1 eV of the edge.", "The moments are held in their order, which a real crystal may have lost at 300 K. Another order, even of nearly the same energy, can halve or double a heavy mass.", "Values are capped at 50 mₑ. A heavier mass is only rough, and the interpolation's noise can make it far too light.", "These masses can depend strongly on the U, and with the same U two codes differed by a quarter in one of our tests. Real carriers in such a crystal may hop as small polarons, which are left out.", "The remaining notes are on the crystal's structure and ground state.", "In our tests on five chlorides and bromides, the gap in r²SCAN with a U was up to 1.5 eV too narrow. We have tested no fluoride, whose gap may be several eV too narrow.", "r²SCAN+U can choose the wrong magnetic order, or give one to a crystal that really has none."], "caution": "Some of these results are doubtful; see the notes after them.", "values": {"electron_mass_mₑ": 19, "electron_masses_by_direction_mₑ": {"at 9° from [101]": 8.9, "at 18° from [10−1]": 33, "along b": "over 50"}, "electron_density_of_states_mass_mₑ": 15, "effective_density_of_conduction_states_at_300_K_per_cm3": 1.4e+21, "distance_to_the_next_conduction_band_of_its_spin_eV": 0.0, "hole_mass_mₑ": "over 50", "hole_masses_by_direction_mₑ": {"at 17° from [10−1]": 28, "at 22° from the normal to the ab plane": "over 50", "along b": "over 50"}, "hole_density_of_states_mass_mₑ": 36, "effective_density_of_valence_states_at_300_K_per_cm3": 5.5e+21, "distance_to_the_next_valence_band_of_its_spin_eV": 0.0}, "structure": {"cell": {"a": 5.936, "b": 9.096, "c": 5.14, "beta": 94.42}, "sites": [["Sr", "2a", 0, 0, 0], ["Cr", "4h", 0, 0.3325, 0.5], ["F", "4i", 0.3561, 0, 0.2876], ["F", "8j", 0.1556, 0.1824, 0.7218]], "relaxed_in": "r²SCAN+U (U = 1 eV on Cr)", "starting_structure": "a calculated one from the Alexandria database"}, "ground_state": {"method": "r²SCAN+U", "program": "dft", "energy_above_hull_meV_per_atom": 71, "magnetic_order": "antiferromagnetic"}, "notes_on_the_results": {"notes": ["Electrons: 8.86 mₑ at 9° from [101], 33.4 at 18° from [10−1] and 76 along b, with a harmonic mean of 19.2. Their density-of-states mass, with all bands and valleys, is 14.5 mₑ. At the edge's own wavevector, the next band of its spin lies 0.10 eV higher. Among the states within 0.1 eV of the edge, that vertical distance falls to zero.", "Holes: 28.1 mₑ at 17° from [10−1], 110 at 22° from the normal to the ab plane and 1300 along b, with a harmonic mean of 65. Their density-of-states mass, with all bands and valleys, is 36.2 mₑ. At the edge's own wavevector, the next band of its spin lies 0.13 eV lower. Among the states within 0.1 eV of the edge, that vertical distance falls to zero.", "The magnetic cell is twice as large as the crystal's primitive cell. That folds the bands, so the next band can be the same one, brought from another wavevector.", "The remaining notes are on the crystal's structure and ground state.", "The lowest calculated mixture of competing phases rests on the fitted energy of Cr, with which that metal's compounds are usually off by 0.1 eV for each of its atoms, and seldom by over 0.3. Alloys and other metal-rich compounds of Cr are left out in r²SCAN+U, and one of them might lower the mixture."], "on_the_method": {"known_error": "We have no test on magnets or on bands as narrow as its electrons' and holes', whose masses depend strongly on the functional and the U, and whose real carriers often hop as small polarons."}}, "run_times": {"this_property": ["r²SCAN+U single point with band energies, 6 runs (18 atoms, 144 k-points, spin-polarised): from 14 s (bands at 2 k-points) to 45 s (bands at 320 k-points) on 16 vCPUs (AMD EPYC), summing to 2.9 min.", "BoltzTraP2, band interpolation and Boltzmann transport (18 atoms, 10 bands, 323 irreducible k-points): 6 s on 4 vCPUs (AMD EPYC).", "Together these used 46 vCPU-minutes."]}}